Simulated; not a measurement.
{"formula": "NbSi", "space_group": "P2_12_12_1", "property": "optical response and colour of a metal", "method": {"name": "r²SCAN", "program": "dft", "known_error": "In our tests on 21 metals, its reflectance near 633 nm missed the measured one by 4 percentage points in the median, but by 19 to 28 in copper, TiN and AuAl₂, and in an earlier test by 38 in VN."}, "notes": ["The spectrum is that of independent particles, without local fields or spin–orbit coupling. The free electrons' damping isn't calculated, but taken as 0.1 eV. The transitions between bands are smeared by 0.1 eV, and their lifetimes, which would smooth peaks and dips, are left out.", "A reflectance is a flat surface's at normal incidence, and the colour is that of its mirror reflection in daylight. They and ε are means over polarisations. The film is free-standing and has that mean ε, and the sunlight is AM1.5G. The sphere is far smaller than the wavelength, and a value for a range is a mean over photon energy.", "The lowest plasmon is taken as the first energy at which ε₁ rises through zero with an ε₂ under 2, or under 5 if that zero is sharp. The strongest peak of energy loss can lie far higher. Over 8 eV ε₁ often grazes zero, so the plasmon can be many eV wide, and another zero could have counted. Its energy hasn't been tested against measurement."], "structure": {"cell": {"a": 5.008, "b": 5.407, "c": 9.291}, "sites": [["Nb", "4a", 0.1188, 0.1146, 0.223], ["Nb", "4a", 0.1252, 0.3855, 0.551], ["Si", "4a", 0.112, 0.5076, 0.8159], ["Si", "4a", 0.1455, 0.887, 0.4709]], "relaxed_in": "r²SCAN", "starting_structure": "a calculated one from the Alexandria database"}, "values": {"unscreened_plasma_energy_of_free_electrons_eV": 2.2, "least_unscreened_plasma_energy_over_polarisations_eV": 1.82, "polarisation_of_plasmon_and_onset": "along c", "lowest_plasmon_eV": 19.98, "interband_onset_eV": null, "reflectance_percent": {"450 nm": 49, "550 nm": 51, "633 nm": 54, "650 nm": 54}, "permittivity_at_633_nm": {"ε1": 4.1, "ε2": 24}, "interband_ε2": {"0.5 eV": 57, "0.75 eV": 46, "1 eV": 40, "1.25 eV": 35, "1.5 eV": 31, "2 eV": 23, "3 eV": 15, "5 eV": 12}, "colour_CIELAB": {"L*": 77, "a*": 1, "b*": 3, "C*": 3}, "sunlight_absorbed_by_an_opaque_piece_percent": 44, "daylight_through_a_10_nm_film_percent": 21, "width_of_hyperbolic_range_eV": 0.0, "absorption_of_a_small_sphere_in_water_um2_per_um3": {"400 to 700 nm": 12, "700 to 1350 nm": 4.1}, "mean_interband_ε2_from_800_to_2500_nm": 41}, "ground_state": {"method": "r²SCAN", "program": "dft", "energy_above_hull_meV_per_atom": 110, "magnetic_order": "none"}, "notes_on_the_results": {"notes": ["The free electrons' plasma energy is 2.20 eV (1.8 along a, 2.3 along b and 2.5 along c). The plasmon is given for light polarised along c, where the crystal conducts best. That polarisation's ε₁ first rises through zero at 0.45 eV, but with an ε₂ of 71 that is too damped to count as a plasmon. The lowest zero that is sharp, or has little loss, is the plasmon at 19.98 eV.", "For light polarised along c, the ε₂ of the transitions between bands is already over 1 at 0.3 eV, the lowest energy that is looked at, so no onset is given. A clear window, in which it stays under 1 just above the plasmon, is looked for only where the plasmon lies under 5 eV.", "At 633 nm, depending on the polarisation, it reflects 58% along a, 52% along b and 51% along c, a contrast of 7 points.", "The absorption of a small sphere of it in water has no strong, clear peak between 0.5 and 5 eV, but rises to 39 μm² per μm³ by 5 eV. The sphere's plasmon needs ε₁ near −3.5 and a small ε₂.", "From 5.39 eV to 5.77 eV, ε₁ is negative for one polarisation and positive for another, and that is the widest of several such stretches. But to count as hyperbolic it has to be larger in size than ε₂ in both, and no such range is 0.05 eV wide. Within that stretch it comes nearest at 5.60 eV, where ε is 0.66 + 12i along a, −0.45 + 11i along b and −0.10 + 12i along c.", "The remaining notes are on the crystal's structure and ground state.", "Another structure of this formula, one from Alexandria in space group Cmcm, lies 68 meV per atom below the crystal."]}, "run_times": {"this_property": ["r²SCAN single point with independent-particle optics (16 atoms, 252 k-points, 126-point k-mesh for the optics, 186 bands, k·p interpolation between the k-points): 5.5 min on 4 vCPUs (Intel Xeon)."]}}